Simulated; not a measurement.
{"material": "I4/mcm W₂B(101) on P6₃/mmc La(0001)", "family": "joints between two conductors", "design": {"substrate": "La", "film": "W2B", "fit": 1}, "method": "One abrupt interface between two stoichiometric slabs in vacuum, at 0 K, with the film strained to the substrate. Each crystal was relaxed beforehand in r²SCAN+rVV10 in VASP. The learned potential PET-MAD ranked its faces and endings, and with D3 chose the arrangement, and but for a ferromagnet set the film's thinning and inner displacements and each slab's far face, which DFT holds as they are. r²SCAN+rVV10 in our DFT code (PAW, 480 eV, dipole correction) relaxed up to 6 Å on each side of the interface, and the same atoms of each slab alone, for up to three pairs of endings. The values are those of the pair with the highest work of separation less what its two cuts cost in the potential.", "check_against_measurements": {"summary": "The works were compared with published values for 30 pairs. The 6 pairs of solid elements, whose values rest on estimated surface energies, were 0.27 J/m² off (root mean square), but the 24 of a metal on a carbide, nitride or boride, mostly measured as liquid drops and then raised by 28% (the median by which the solid metals' calculated surface energies exceed their liquids' measured surface tensions), were 1.3 J/m² too high on average, and their differences hardly beat predicting none (1.15 against 1.26 J/m²). The work functions of 41 faces, nearly all of elements, were 0.31 eV off, and 0.11 eV too low on average. Works between other compounds, and the distance, are unchecked. About a fifth of the library was added after this comparison: most of its magnets, ordered alloys and semimetals, every crystal of over 24 atoms, and those with Pr, Nd or a noble gas.", "properties": {"work of separation": {"bar": "missed, with an error in a change of 1.18 J/m², against a bar of 0.45 and 1.44 for predicting no change", "least_change_taken_as_resolved": "1.45 J/m²"}, "contact potential": {"bar": "missed, with an error in a change of 0.41 eV, against a bar of 0.30 and 0.82 for predicting no change", "least_change_taken_as_resolved": "0.45 eV"}}}, "warnings": ["Nothing tests whether the two crystals would react, or whether this interface could be grown. Other faces, endings or oxygen contents can give very different values."], "substrate": {"formula": "La", "space_group": "P6_3/mmc", "lattice_lengths_A": [3.75, 3.75, 11.956], "face": "(0001)", "cells_in_the_ending": 1, "outer_planes_before_relaxing": "La, La at 3.0 Å", "bare_work_function_eV": 3.34}, "film": {"formula": "W2B", "space_group": "I4/mcm", "lattice_lengths_A": [5.542, 5.542, 4.753], "face": "(101)", "cells_in_the_ending": 1, "outer_planes_before_relaxing": "WB, W at 0.6 Å, WB at 1.9 Å, W at 2.4 Å", "bare_work_function_eV": 4.47}, "fit": "7 cells of W₂B(101) on 12 of La(0001), with [10-1] along [11-20], in 146.2 Å² and 195 atoms; the film is strained by +2.7% and +0.5% in the plane and −0.9% along its normal", "values": {"work_of_separation_J_per_m2": 3.39, "shortest_distance_across_A": 2.64, "contact_potential_eV": 1.14}, "standard_errors": {}, "definitions": {"work_of_separation_J_per_m2": "The energy to part the interface into two relaxed slabs, with the film still strained.", "shortest_distance_across_A": "The shortest distance between an atom of the substrate and one of the film.", "contact_potential_eV": "The film's work function less the substrate's, on the bare faces that join."}, "search": ["the learned potential PET-MAD, with D3's dispersion, relaxed 32 placings, and has a work of separation of 3.46 J/m² for this one", "La ends, before relaxing and in one cell of its face, in La, La at 3.0 Å", "W₂B ends, before relaxing and in one cell of its face, in WB, W at 0.6 Å, WB at 1.9 Å, W at 2.4 Å"], "other_endings": [], "bonding": "shortest distance across 2.64 Å (B–La, the film's atom first); contacts within 1.17 times their covalent radii and 0.7 Å of both atoms' shortest: B–La 7.5 per nm² at 2.64–3.29 Å, W–La 21.2 per nm² at 2.82–3.61 Å", "structure": {"cell_A": [[7.501, 0.0, 0.0], [-3.75, 19.487, 0.0], [0.0, 0.0, 35.84]], "symbols": "La La La La La La La La La La La La La La La La La La La La La La La La La La La La La La La La La La La La La La La La La La La La La La La La W B W W B W W B W W B W W B W W B W W B W W B W W B W W B W W B W W B W W B W W B W W B W W B W W B W W B W W B W W B W W B W W B W W B W W B W W B W W B W W B W W B W W B W W B W W B W W B W W B W W B W W B W W B W W B W W B W W B W W B W W B W W B W W B W W B W W B W W B W W B W W B W W B W", "substrate_atoms": 48, "positions_from_the_learned_potential_A": [[0.0, 2.16, 6.99], [-3.74, 19.48, 9.76], [2.57, 1.56, 12.52], [1.03, 0.7, 15.46], [3.75, 2.16, 6.99], [0.01, 19.48, 9.76], [6.2, 1.09, 12.8], [4.38, 0.52, 15.92], [1.88, 5.41, 6.99], [1.89, 3.24, 9.76], [3.75, 4.78, 12.71], [1.42, 3.66, 15.87], [0.0, 8.65, 6.99], [0.01, 6.48, 9.76], [2.32, 8.12, 12.7], [0.8, 6.88, 15.47], [-1.87, 11.9, 6.99], [-1.86, 9.73, 9.76], [-0.2, 11.27, 13.13], [5.09, 9.47, 15.44], [5.63, 5.41, 6.99], [5.64, 3.24, 9.76], [0.16, 4.53, 12.65], [5.64, 3.57, 15.43], [3.75, 8.65, 6.99], [3.76, 6.48, 9.76], [-1.48, 7.8, 12.74], [4.41, 6.38, 15.93], [1.88, 11.9, 6.99], [1.89, 9.73, 9.76], [3.59, 11.37, 12.8], [1.3, 9.82, 15.79], [0.0, 15.15, 6.99], [0.01, 12.98, 9.76], [2.4, 14.44, 12.85], [0.83, 13.88, 15.84], [-1.87, 18.4, 6.99], [-1.86, 16.23, 9.76], [0.06, 17.49, 12.88], [-2.37, 16.57, 15.87], [3.75, 15.15, 6.99], [3.76, 12.98, 9.76], [-1.44, 14.31, 12.74], [4.55, 12.54, 15.85], [1.88, 18.4, 6.99], [1.89, 16.23, 9.76], [3.92, 17.73, 12.65], [1.93, 17.15, 15.52], [-3.01, 16.71, 28.85], [2.92, 18.43, 28.76], [-2.35, 19.43, 28.45], [6.63, 0.81, 27.34], [1.39, 18.42, 26.9], [3.61, 17.49, 26.65], [-2.43, 19.38, 25.46], [-0.21, 18.43, 25.18], [2.03, 19.39, 24.88], [3.52, 17.5, 23.67], [-1.77, 18.44, 23.39], [0.45, 0.79, 23.1], [1.95, 19.37, 21.88], [-3.26, 18.43, 21.67], [-1.09, 19.4, 21.3], [0.34, 0.76, 20.15], [2.47, 18.43, 19.76], [-2.69, 17.54, 19.57], [-1.2, 19.3, 18.31], [1.19, 18.4, 18.19], [3.33, 19.33, 17.86], [0.74, 2.79, 28.85], [-0.83, 4.51, 28.76], [1.4, 5.51, 28.45], [-0.87, 6.38, 27.34], [5.14, 4.5, 26.9], [-0.14, 3.57, 26.65], [1.32, 5.46, 25.46], [3.54, 4.51, 25.18], [5.78, 5.47, 24.88], [-0.23, 3.58, 23.67], [1.98, 4.52, 23.39], [0.45, 6.36, 23.1], [5.7, 5.45, 21.87], [0.49, 4.51, 21.65], [2.66, 5.47, 21.3], [0.34, 6.34, 20.16], [6.22, 4.48, 19.7], [1.05, 3.61, 19.5], [2.53, 5.48, 18.31], [4.93, 4.5, 18.14], [-0.44, 5.51, 17.84], [4.49, 0.01, 28.85], [2.92, 1.72, 28.76], [5.15, 2.73, 28.45], [2.88, 3.6, 27.34], [1.39, 1.71, 26.9], [3.61, 0.79, 26.65], [5.07, 2.67, 25.46], [-0.21, 1.73, 25.18], [2.03, 2.68, 24.88], [3.52, 0.8, 23.67], [5.73, 1.74, 23.39], [4.2, 3.58, 23.1], [1.96, 2.66, 21.88], [4.23, 1.73, 21.64], [6.4, 2.7, 21.28], [4.1, 3.55, 20.12], [2.48, 1.7, 19.73], [4.78, 0.83, 19.5], [6.37, 2.59, 18.28], [1.15, 1.71, 18.15], [3.32, 2.7, 17.81], [0.74, 8.36, 28.85], [-0.83, 10.07, 28.76], [1.4, 11.08, 28.45], [-0.87, 11.95, 27.34], [5.14, 10.06, 26.9], [-0.14, 9.14, 26.65], [1.32, 11.03, 25.46], [3.54, 10.08, 25.18], [-1.72, 11.03, 24.88], [-0.23, 9.15, 23.67], [1.98, 10.09, 23.39], [0.45, 11.93, 23.1], [-1.79, 11.01, 21.88], [0.49, 10.07, 21.65], [2.66, 11.04, 21.3], [0.34, 11.89, 20.15], [-1.26, 10.07, 19.73], [1.04, 9.21, 19.49], [2.6, 11.04, 18.26], [4.89, 10.11, 18.14], [-0.51, 11.18, 17.79], [4.49, 5.58, 28.85], [2.92, 7.29, 28.76], [5.15, 8.29, 28.45], [2.88, 9.17, 27.34], [1.39, 7.28, 26.9], [3.61, 6.36, 26.65], [5.07, 8.24, 25.46], [-0.21, 7.29, 25.18], [2.03, 8.25, 24.88], [3.52, 6.37, 23.67], [5.73, 7.31, 23.39], [4.2, 9.14, 23.1], [1.95, 8.24, 21.88], [4.22, 7.29, 21.63], [-1.1, 8.27, 21.29], [4.11, 9.13, 20.14], [2.5, 7.3, 19.79], [4.81, 6.41, 19.5], [-1.15, 8.24, 18.24], [1.11, 7.33, 18.18], [3.26, 8.3, 17.85], [0.74, 13.93, 28.85], [-0.83, 15.64, 28.76], [1.4, 16.64, 28.45], [-0.87, 17.52, 27.34], [-2.36, 15.63, 26.9], [-0.14, 14.71, 26.65], [1.32, 16.59, 25.46], [3.54, 15.65, 25.18], [-1.72, 16.6, 24.88], [-0.23, 14.72, 23.67], [1.98, 15.66, 23.39], [0.45, 17.5, 23.1], [-1.79, 16.58, 21.91], [0.49, 15.64, 21.67], [2.66, 16.62, 21.31], [0.35, 17.47, 20.16], [-1.28, 15.64, 19.8], [1.03, 14.74, 19.55], [2.61, 16.53, 18.4], [-2.57, 15.64, 18.32], [-0.43, 16.65, 17.89], [4.49, 11.14, 28.85], [2.92, 12.86, 28.76], [-2.35, 13.86, 28.45], [2.88, 14.73, 27.34], [1.39, 12.85, 26.9], [3.61, 11.93, 26.65], [-2.43, 13.81, 25.46], [-0.21, 12.86, 25.18], [2.03, 13.82, 24.88], [3.52, 11.93, 23.67], [-1.77, 12.87, 23.39], [4.2, 14.71, 23.1], [1.95, 13.79, 21.9], [4.25, 12.84, 21.68], [-1.08, 13.82, 21.32], [4.1, 14.66, 20.2], [2.47, 12.85, 19.74], [4.8, 11.97, 19.52], [-1.18, 13.81, 18.31], [1.17, 12.86, 18.26], [3.29, 13.97, 17.85]], "relaxed_positions_A": [[0.0, 2.16, 6.99], [-3.74, 19.48, 9.76], [2.05, 0.84, 12.66], [0.91, 0.62, 15.71], [3.75, 2.16, 6.99], [0.01, 19.48, 9.76], [5.73, 0.83, 12.73], [4.32, 0.52, 16.14], [1.88, 5.41, 6.99], [1.89, 3.24, 9.76], [3.63, 4.11, 12.79], [1.35, 3.69, 16.05], [0.0, 8.65, 6.99], [0.01, 6.48, 9.76], [2.07, 7.36, 12.72], [0.56, 6.88, 15.66], [-1.87, 11.9, 6.99], [-1.86, 9.73, 9.76], [-0.12, 10.66, 12.81], [5.19, 9.46, 15.7], [5.63, 5.41, 6.99], [5.64, 3.24, 9.76], [-0.01, 4.14, 12.73], [5.6, 3.55, 15.69], [3.75, 8.65, 6.99], [3.76, 6.48, 9.76], [-1.79, 7.28, 12.7], [4.22, 6.34, 16.14], [1.88, 11.9, 6.99], [1.89, 9.73, 9.76], [3.57, 10.64, 12.79], [1.22, 9.92, 15.98], [0.0, 15.15, 6.99], [0.01, 12.98, 9.76], [1.98, 13.9, 12.8], [0.59, 13.82, 16.1], [-1.87, 18.4, 6.99], [-1.86, 16.23, 9.76], [-0.18, 17.14, 12.81], [-2.53, 16.42, 16.01], [3.75, 15.15, 6.99], [3.76, 12.98, 9.76], [-1.84, 13.82, 12.74], [4.4, 12.46, 16.11], [1.88, 18.4, 6.99], [1.89, 16.23, 9.76], [3.64, 17.23, 12.72], [1.74, 17.0, 15.72], [-3.11, 16.71, 29.09], [2.83, 18.42, 29.0], [-2.44, 19.42, 28.69], [6.53, 0.81, 27.58], [1.29, 18.41, 27.14], [3.51, 17.49, 26.89], [-2.53, 19.37, 25.7], [-0.31, 18.42, 25.42], [1.93, 19.38, 25.12], [3.42, 17.5, 23.91], [-1.86, 18.44, 23.63], [0.35, 0.79, 23.34], [1.86, 19.39, 22.12], [-3.39, 18.43, 21.89], [-1.21, 19.4, 21.55], [0.26, 0.77, 20.38], [2.4, 18.43, 20.02], [-2.79, 17.55, 19.77], [-1.27, 19.32, 18.55], [1.04, 18.4, 18.37], [3.16, 19.39, 18.1], [0.64, 2.79, 29.09], [-0.92, 4.5, 29.0], [1.31, 5.5, 28.69], [-0.97, 6.38, 27.58], [5.04, 4.49, 27.14], [-0.24, 3.57, 26.89], [1.22, 5.45, 25.7], [3.44, 4.51, 25.42], [5.68, 5.46, 25.12], [-0.33, 3.58, 23.91], [1.89, 4.52, 23.63], [0.35, 6.36, 23.34], [5.6, 5.46, 22.1], [0.36, 4.52, 21.87], [2.54, 5.48, 21.54], [0.24, 6.35, 20.37], [6.13, 4.5, 19.97], [0.96, 3.62, 19.73], [2.45, 5.47, 18.53], [4.81, 4.5, 18.37], [-0.6, 5.53, 18.09], [4.39, 0.0, 29.09], [2.83, 1.72, 29.0], [5.06, 2.72, 28.69], [2.78, 3.59, 27.58], [1.29, 1.71, 27.14], [3.51, 0.79, 26.89], [4.98, 2.67, 25.7], [-0.31, 1.72, 25.42], [1.93, 2.68, 25.12], [3.42, 0.79, 23.91], [5.64, 1.73, 23.63], [4.1, 3.57, 23.34], [1.86, 2.68, 22.1], [4.11, 1.73, 21.87], [6.3, 2.7, 21.53], [4.01, 3.55, 20.36], [2.37, 1.71, 19.96], [4.69, 0.82, 19.74], [6.28, 2.62, 18.54], [1.05, 1.72, 18.4], [3.21, 2.74, 18.07], [0.64, 8.36, 29.09], [-0.92, 10.07, 29.0], [1.31, 11.07, 28.69], [-0.97, 11.95, 27.58], [5.04, 10.06, 27.14], [-0.24, 9.14, 26.89], [1.22, 11.02, 25.7], [3.44, 10.07, 25.42], [-1.82, 11.03, 25.12], [-0.33, 9.14, 23.91], [1.89, 10.08, 23.63], [0.35, 11.92, 23.34], [-1.89, 11.02, 22.11], [0.37, 10.07, 21.89], [2.54, 11.06, 21.53], [0.23, 11.89, 20.4], [-1.39, 10.09, 19.97], [0.93, 9.22, 19.73], [2.5, 11.05, 18.5], [4.8, 10.12, 18.4], [-0.63, 11.19, 18.09], [4.39, 5.57, 29.09], [2.83, 7.29, 29.0], [5.06, 8.29, 28.69], [2.78, 9.16, 27.58], [1.29, 7.28, 27.14], [3.51, 6.35, 26.89], [4.98, 8.24, 25.7], [-0.31, 7.29, 25.42], [1.93, 8.25, 25.12], [3.42, 6.36, 23.91], [5.64, 7.3, 23.63], [4.1, 9.14, 23.34], [1.85, 8.24, 22.11], [4.1, 7.3, 21.87], [-1.22, 8.27, 21.53], [3.99, 9.14, 20.38], [2.36, 7.32, 19.98], [4.68, 6.41, 19.73], [-1.26, 8.24, 18.52], [1.02, 7.33, 18.4], [3.15, 8.39, 18.08], [0.64, 13.92, 29.09], [-0.92, 15.64, 29.0], [1.31, 16.64, 28.69], [-0.97, 17.51, 27.58], [-2.46, 15.63, 27.14], [-0.24, 14.7, 26.89], [1.22, 16.59, 25.7], [3.44, 15.64, 25.42], [-1.82, 16.6, 25.12], [-0.33, 14.71, 23.91], [1.89, 15.65, 23.63], [0.35, 17.49, 23.34], [-1.89, 16.6, 22.13], [0.36, 15.65, 21.89], [2.54, 16.61, 21.55], [0.26, 17.48, 20.39], [-1.39, 15.65, 20.02], [0.9, 14.76, 19.77], [2.49, 16.56, 18.61], [-2.68, 15.65, 18.53], [-0.55, 16.68, 18.13], [4.39, 11.14, 29.09], [2.83, 12.85, 29.0], [-2.44, 13.86, 28.69], [2.78, 14.73, 27.58], [1.29, 12.84, 27.14], [3.51, 11.92, 26.89], [-2.53, 13.8, 25.7], [-0.31, 12.86, 25.42], [1.93, 13.81, 25.12], [3.42, 11.93, 23.91], [-1.86, 12.87, 23.63], [4.1, 14.71, 23.34], [1.85, 13.81, 22.13], [4.13, 12.86, 21.91], [-1.21, 13.84, 21.56], [3.99, 14.68, 20.43], [2.34, 12.88, 19.99], [4.66, 11.99, 19.76], [-1.3, 13.79, 18.56], [1.06, 12.87, 18.52], [3.14, 14.0, 18.12]], "largest_force_eV_per_A": 0.071}, "run_times": ["structure search with the learned potential PET-MAD and D3 (195 atoms): 427 s on 16 vCPUs (AMD EPYC).", "r²SCAN+rVV10 relaxation of a slab in our DFT code, 2 runs (147 to 195 atoms): 365 to 2,726 s each on 16 vCPUs (Intel Xeon).", "r²SCAN+rVV10 single point of a slab in our DFT code, 2 runs (147 to 195 atoms): 147 to 509 s each on 16 vCPUs (AMD EPYC, Intel Xeon).", "r²SCAN+rVV10 relaxation of a slab in our DFT code (48 atoms): 438 s on 16 vCPUs (AMD EPYC).", "r²SCAN+rVV10 single point of a slab in our DFT code (48 atoms): 160 s on 16 vCPUs (AMD EPYC)."]}